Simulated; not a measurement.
{"formula": "Ba3Mg2Al7", "space_group": "R-3m", "property": "orbital make-up of the electronic states", "method": {"name": "r²SCAN, with Löwdin's projections of the states", "program": "our DFT code", "known_error": "In our tests on 61 crystals, our DFT code and VASP agreed within 0.05 eV on a centre and 1 point on a share nine times in ten, but another choice of orbitals often changes a share by 10 to 60% of itself, and typically moves a centre by 0.1 eV, or by 0.3 for an early metal's d and 0.7 for a metal's p."}, "notes": ["Our DFT code projects the states on free atoms' orbitals, made orthogonal by Löwdin's method, and our own script averages over energy, so counts and shares are approximate.", "A shell's centre is the mean energy of the middle 80% of its filled states, over all its element's atoms, and its marks are the means around their 10% and 90% points. Its count includes its share of the bonds, so a formally empty shell has one too.", "Energies are from the Fermi level, and states are counted down to −17 eV. A shell may have gaps between its marks, so its centre is a mean and needn't be a level. Weight in a distant band can pull a mark far out, and the centre too.", "Densities of states are of both spins, and are converged to about 5%, except beside narrow peaks and in dips. Those at the Fermi level are averaged over about 0.1 eV, so beside a steep edge they take in its tail.", "The rest of the states lies in shells that aren't named, such as most elements' outer s, or in no orbital, as between the atoms. Most metals' empty p shells aren't projected on, so their neighbours' counts and shares take in part of that weight.", "The empty d shell of Ba is projected on for the shares, and not for the counts.", "The d shell of Ba is wide enough to take in part of the neighbours' states, so its weight at the Fermi level can be too high.", "These states are calculated without spin–orbit coupling, which would split Ba 5p."], "structure": {"cell": {"a": 6.024, "c": 28.465}, "sites": [["Ba", "3a", 0, 0, 0], ["Ba", "6c", 0, 0, 0.1427], ["Mg", "6c", 0, 0, 0.3342], ["Al", "3b", 0, 0, 0.5], ["Al", "18h", 0.1656, 0.8344, 0.2507]], "relaxed_in": "r²SCAN", "starting_structure": "a calculated one from the Alexandria database"}, "values": {"filled_shells": {"Ba 5p": {"electrons_per_atom": 5.9, "centre_eV": -13.6, "lower_mark_eV": -13.9, "upper_mark_eV": -12.5}, "Al 3p": {"electrons_per_atom": 2.6, "centre_eV": -2.37, "lower_mark_eV": -6.7, "upper_mark_eV": -0.5}}, "states_at_the_fermi_level_per_eV_per_atom": 0.43, "mean_states_per_eV_per_atom_in_ranges_from_the_fermi_level": {"−1.5 to 0 eV": 0.56, "−0.3 to 0 eV": 0.46, "0 to 0.3 eV": 0.36, "0 to 1.5 eV": 0.4}, "shares_at_the_fermi_level_percent": {"Al 3p": 53, "Ba 5d": 30, "the rest": 17}, "states_at_the_fermi_level_per_eV_per_atom_of_its_element": {"Ba 5d": 0.51, "Al 3p": 0.39}}, "ground_state": {"method": "r²SCAN", "program": "our DFT code", "energy_above_hull_meV_per_atom": 40, "magnetic_order": "none"}, "notes_on_the_results": {"notes": ["Within 1.5 eV of the Fermi level the density of states, per eV and atom and averaged over about 0.1 eV, is highest (0.75) at −1.45 eV. It stays above half of that from −2.18 to +0.13 eV, which reaches beyond those 1.5 eV. Within 1.5 eV of the Fermi level it is lowest (0.31) at +0.85 eV."]}, "run_times": {"this_property": ["Our DFT code, r²SCAN single point with density of states, 2 runs (12 atoms, 7×7×7 k-mesh, 13×13×13 k-mesh for the density of states): 25 to 27 s each on 16 vCPUs (AMD EPYC).", "Of these, the runs added for the analysis of the shells (methods run: r²SCAN) used 7.2 vCPU-minutes.", "Of these, the runs added for the analysis of the Fermi level (methods run: r²SCAN) used 6.7 vCPU-minutes.", "A calculation may also rest on runs that weren't added for it."]}}